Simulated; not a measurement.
{"formula": "BaV2O6·H2O", "space_group": "P2_12_12_1", "property": "the gap and the moments in a hybrid functional", "method": {"name": "a hybrid functional, starting from the crystal as relaxed in r²SCAN", "program": "dft", "settings": {"hybrid": "r2SCANh"}, "run_in": "r²SCANh", "as_run": ["The DFT code calculated the crystal as relaxed in r²SCAN, with no atom moved, in r²SCANh, which has 10% exact exchange at every range, with the rest of exchange and correlation from r²SCAN."], "in_general": "Bands and any moments are made self-consistent in the hybrid from the ground state's magnetic order, with atoms held and without spin–orbit coupling. The less a crystal screens, the more exact exchange it needs. In our tests against 125 nonmagnetic solids' measured gaps, HSE06 was mostly nearer where PBE0 gave under 5 eV, which averaged 0.5 too wide. PBE0 was nearer above. Beyond 6.5 eV both fell short. The DFT code gives the levels and the moments, and our own scripts find the band edges among them."}, "notes": ["The DFT code calculated the crystal as relaxed in r²SCAN, with no atom moved, in r²SCANh, which has 10% exact exchange at every range, with the rest of exchange and correlation from r²SCAN."], "structure": {"cell": {"a": 7.39, "b": 8.996, "c": 9.797}, "sites": [["Ba", "4a", 0.237, 0.1051, 0.4737], ["V", "4a", 0.0308, 0.7708, 0.6769], ["V", "4a", 0.2215, 0.4971, 0.4918], ["O", "4a", 0.0075, 0.2373, 0.6607], ["O", "4a", 0.0558, 0.5956, 0.5911], ["O", "4a", 0.1023, 0.3818, 0.3954], ["O", "4a", 0.1051, 0.8598, 0.3353], ["O", "4a", 0.1419, 0.6041, 0.0848], ["O", "4a", 0.1573, 0.3734, 0.8896], ["O", "4a", 0.2139, 0.8733, 0.6705], ["H", "4a", 0.0156, 0.8719, 0.2628], ["H", "4a", 0.152, 0.7599, 0.3258]], "relaxed_in": "r²SCAN", "starting_structure": "one from the Crystallography Open Database (Avtamonova et al., Izvestiya Akademii Nauk SSSR, Neorganicheskie Materialy, 1988), to which we added H by geometry"}, "values": {"band_gap_by_r²SCANh_in_eV": 4.41}, "notes_on_the_results": {"notes": ["Band gap (r²SCANh): 4.41 eV, indirect, from Γ to the zone-boundary point k = (0.5, 0.5, 0). The least direct gap is 4.45 eV, at Γ. r²SCAN's own gap is 3.53 eV, and its least direct gap is 3.57 eV. Here k is in the reciprocal axes of the conventional cell."]}, "run_times": {"this_calculation": ["r²SCANh single point with band energies (48 atoms, 12 k-points, bands at 7 k-points): 62 s on 32 vCPUs (AMD EPYC)."]}}